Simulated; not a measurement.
{"formula": "CuIn2", "space_group": "Fm-3m", "property": "relaxed structure and formation energy", "method": {"name": "r²SCAN", "program": "dft", "known_error": "On alloys and other crystals with few anions or none in our tests, it missed measured formation enthalpies by 0.05 eV per atom and volumes by 1.5% on average. Its competing phases and elements may have used one too. Put on one zero, their energies agreed within 0.13 meV per atom in nine of ten, but about one magnetic run in fifty ended in another state."}, "notes": ["A learned potential took the relaxation's first steps, and DFT finished it. No distortion of lower symmetry was looked for, except any that an order of spins or orbitals brings, so the crystal may be unstable against one.", "The hull is built from a list of measured and predicted phases of these elements, in the same method. Most of those were relaxed by a learned potential and then loosely by DFT, which in a few left the potential's cell as it was.", "In our tests the cohesive energies of 22 transition metals missed by 0.4 eV per atom on average, and a compound carries its elements' errors in proportion.", "The states at the Fermi level are averaged over about 0.1 eV.", "The formation energy is relative to fcc Cu and tetragonal In."], "structure": {"cell": {"a": 6.295}, "sites": [["Cu", "4a", 0, 0, 0], ["In", "8c", 0.25, 0.25, 0.25]], "relaxed_in": "r²SCAN", "before_relaxation": {"source": "a calculated one from the Alexandria database", "space_group": "Fm-3m", "cell": {"a": 6.394}, "sites": [["Cu", "4a", 0, 0, 0], ["In", "8c", 0.25, 0.25, 0.25]]}}, "values": {"formation_energy_eV_per_atom": -0.079, "energy_above_hull_meV_per_atom": 0, "cohesive_energy_eV_per_atom": 2.98, "band_gap_eV": 0.0, "states_at_fermi_level_per_eV_per_atom": 0.32, "unenhanced_sommerfeld_coefficient_mJ_per_K2_per_mol_of_atoms": 0.75, "density_g_per_cm3": 7.81, "volume_Å3_per_atom": 20.79, "magnetic_order": "none", "dimensions_of_bonding": 3, "is_polar": false, "nearest_neighbours_Å": {"Cu–In": 2.73}, "neighbours": {"Cu": "8 In at 2.73 Å [cube]", "In": "4 Cu at 2.73 Å and 6 In at 3.15 Å"}, "lowest_mixture_of_other_formulas": [{"formula": "CuIn", "space_group": "P6/mmm", "share_of_atoms": 0.667, "formation_energy_eV_per_atom": -0.061, "structure_is_from": "Alexandria"}, {"formula": "In", "space_group": "Cmce", "share_of_atoms": 0.333, "formation_energy_eV_per_atom": -0.019, "lies_below_the_elements_reference": true, "structure_is_by_analogy": true}], "energy_above_that_mixture_meV_per_atom": -31}, "notes_on_the_results": {"notes": ["Learned potentials relaxed some other structures of this formula and put them higher, and DFT didn't calculate them, so one may still be lower. The nearest are in space groups P4/mmm and I4/mcm, and are estimated to lie about 55 and 205 meV per atom higher.", "The relaxed crystal is itself among the listed phases, one built by analogy with a form of AuIn₂.", "No lower state came from starting with parallel spins."]}, "run_times": {"relaxation_and_ground_state": ["The learned potential PET-MAD, first guess at the structure, which DFT may not use (3 atoms): 14 s on 4 vCPUs (AMD EPYC).", "r²SCAN single point, 4 runs (3 atoms): from 4 s (5×5×5 k-mesh, spin-polarised) to 6 s (8×8×8 k-mesh, spin-polarised, light settings) on 4 vCPUs (AMD EPYC), summing to 20 s.", "r²SCAN relaxation, 2 runs (3 atoms, 5 steps): 7 s (9×9×9 k-mesh) and 10 s (15×15×15 k-mesh) on 4 vCPUs (AMD EPYC).", "r²SCAN single point with band energies (3 atoms, 9×9×9 k-mesh, bands at 132 k-points): 7 s on 4 vCPUs (AMD EPYC).", "Together these used 3.9 vCPU-minutes."]}}